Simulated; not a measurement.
{"formula": "CaZnH4", "space_group": "Cmcm", "property": "relaxed structure and formation energy", "method": {"name": "r²SCAN", "program": "dft", "known_error": "On compounds other than oxides and halides in our tests, it missed measured formation enthalpies by 0.06 eV per atom and volumes by 1.6% on average. Its competing phases and elements may have used any of our builds. Put on one zero, their energies agreed within 0.13 meV per atom in nine of ten, but about one magnetic run in fifty ended in another state."}, "notes": ["A learned potential took the relaxation's first steps, and DFT finished it. No distortion of lower symmetry was looked for, except any that an order of spins or orbitals brings, so the crystal may be unstable against one.", "The hull is built from a list of measured and predicted phases of these elements, in the same method. Most of those were relaxed by a learned potential and then loosely by DFT, which in a few left the potential's cell as it was.", "The formation energy leaves out zero-point energy, which matters with so much hydrogen.", "A label such as H1 counts that element's sites, in the structure's order.", "The formation energy is relative to fcc Ca, hcp Zn and H₂ molecules.", "The gap in r²SCAN is typically 20 to 30% too narrow, by our tests."], "caution": "Some of these results are doubtful; see the notes after them.", "values": {"formation_energy_eV_per_atom": -0.354, "energy_above_hull_meV_per_atom": 15, "cohesive_energy_eV_per_atom": 2.5, "band_gap_eV": 3.4, "gap_is_direct": false, "least_direct_gap_eV": 3.78, "density_g_per_cm3": 2.5, "volume_Å3_per_atom": 12.1, "magnetic_order": "none", "dimensions_of_bonding": 3, "is_polar": false, "nearest_neighbours_Å": {"Zn–H": 1.62, "Ca–H": 2.25}, "neighbours": {"Ca": "8 H (2 at 2.25, 4 at 2.34 and 2 at 2.44 Å) [distorted CaH₈ triangular dodecahedron]", "Zn": "4 H (2 at 1.62 and 2 at 1.63 Å) [ZnH₄ tetrahedron, angles 99 to 114°]", "H1": "1 Zn at 1.63 Å and 2 Ca at 2.25 and 2.34 Å", "H2": "1 Zn at 1.62 Å and 2 Ca at 2.34 and 2.44 Å"}, "shortest_distances_of_other_pairs_Å": {"Ca–Zn": 3.05, "Ca–Ca": 3.9, "Zn–Zn": 3.92}, "lowest_mixture_of_other_formulas": [{"formula": "CaH2", "space_group": "Pnma", "share_of_atoms": 0.461, "formation_energy_eV_per_atom": -0.673, "structure_is_from": "the Materials Project"}, {"formula": "H2", "share_of_atoms": 0.359}, {"formula": "Ca4Zn51", "space_group": "R-3", "share_of_atoms": 0.18, "formation_energy_eV_per_atom": -0.196, "structure_is_from": "the Materials Project"}], "energy_above_that_mixture_meV_per_atom": -9}, "structure": {"cell": {"a": 6.799, "b": 6.131, "c": 6.969}, "sites": [["Ca", "4c", 0, 0.1432, 0.25], ["Zn", "4c", 0, 0.646, 0.25], ["H", "8f", 0, 0.1806, 0.5719], ["H", "8g", 0.1873, 0.4823, 0.25]], "relaxed_in": "r²SCAN", "before_relaxation": {"source": "a calculated one, made by putting other elements into a structure from the Materials Project or the Crystallography Open Database and relaxing it with the learned potential PET-OMat", "space_group": "Cmcm", "cell": {"a": 6.801, "b": 6.221, "c": 6.989}, "sites": [["Ca", "4c", 0, 0.1421, 0.25], ["Zn", "4c", 0, 0.6447, 0.25], ["H", "8f", 0, 0.1802, 0.5717], ["H", "8g", 0.1892, 0.4813, 0.25]]}}, "notes_on_the_results": {"notes": ["Through its 8 H, Ca shares edges with 2 Ca and 2 Zn, and corners with 4 Ca and 4 Zn. Through its 4 H, Zn shares edges with 2 Ca, and corners with 4 Ca.", "The crystal lies 15 meV per atom above another structure of this formula, one built by analogy with a form of CaBeH₄, in space group P2_1/c. That structure has a formation energy of −0.369 eV per atom and 11.1 Å³ per atom, and is listed with 24 atoms in its primitive cell. On its own mesh of k-points, that structure's gap is 2.6 eV in r²SCAN.", "The relaxed crystal is itself among the listed phases, one from Alexandria.", "No moments survive from a start with parallel spins.", "The band gap is indirect, from Γ to a point near k = (0.76, 0, 0). The least direct gap lies at a point near k = (0.73, 0, 0). Here k is in the reciprocal axes of the conventional cell."]}, "run_times": {"relaxation_and_ground_state": ["r²SCAN single point, 2 runs (12 atoms): 6 s (256 k-points) and 8 s (72 k-points, spin-polarised) on 4 vCPUs.", "r²SCAN relaxation (12 atoms, 72 k-points, 6 steps): 13 s on 4 vCPUs (Intel Xeon).", "r²SCAN single point with band energies, 3 runs (12 atoms, 72 k-points): from 7 s (bands at 92 k-points) to 8 s (bands at 28 k-points) on 4 vCPUs, summing to 22 s.", "Together these used 3.3 vCPU-minutes."]}}